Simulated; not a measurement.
{"formula": "Ag5Bi2F12", "space_group": "C2/m", "property": "orbital make-up of the electronic states", "method": {"name": "r²SCAN, with Löwdin's projections of the states", "program": "our DFT code", "known_error": "In our tests on 61 crystals, our DFT code and VASP agreed within 0.05 eV on a centre and 1 point on a share nine times in ten, but another choice of orbitals often changes a share by 10 to 60% of itself, and typically moves a centre by 0.1 eV, or by 0.3 for an early metal's d and 0.7 for a metal's p."}, "notes": ["Our DFT code projects the states on free atoms' orbitals, made orthogonal by Löwdin's method, and our own script averages over energy, so counts and shares are approximate.", "A shell's centre is the mean energy of the middle 80% of its filled states, over all its element's atoms, and its marks are the means around their 10% and 90% points. Its count includes its share of the bonds, so a formally empty shell has one too.", "What a shell has below the lowest energy that is counted, as in the 2s bands of N, O and F, is left out, so its count can be short.", "Energies are from the valence-band top, and states are counted down to −12 eV, or −17 for Bi 6s. A shell may have gaps between its marks, so its centre is a mean and needn't be a level. Weight in a distant band can pull a mark far out, and the centre too.", "The shares of the highest filled and the lowest empty state are means over any states that are degenerate with them. Those within 0.3 eV can differ, since a flatter band nearby can outweigh that state.", "The rest of the states lies in shells that aren't named, such as most elements' outer s, or in no orbital, as between the atoms. Most metals' empty p shells aren't projected on, so their neighbours' counts and shares take in part of that weight.", "These states are calculated without spin–orbit coupling, which would split Bi 6p.", "The remaining notes are on the crystal's structure and ground state.", "r²SCAN can choose the wrong magnetic order, or give one to a crystal that really has none."], "caution": "The crystal's structure or ground state is in some doubt; see the notes after the results.", "structure": {"cell": {"a": 7.981, "b": 7.58, "c": 9.079, "beta": 95.97}, "sites": [["Ag", "2a", 0, 0, 0], ["Ag", "4i", 0.3126, 0, 0.1668], ["Ag", "4i", 0.3135, 0, 0.8475], ["Bi", "4h", 0, 0.2416, 0.5], ["F", "4i", -0.0847, 0, 0.3635], ["F", "4i", 0.4566, 0, 0.6419], ["F", "8j", 0.1052, 0.2209, -0.1067], ["F", "8j", 0.2692, 0.3125, 0.6388]], "relaxed_in": "r²SCAN", "starting_structure": "a calculated one from the Alexandria database"}, "values": {"filled_shells": {"Ag 4d": {"electrons_per_atom": 9.8, "centre_eV": -1.74, "lower_mark_eV": -4.2, "upper_mark_eV": -0.5}, "Bi 6s": {"electrons_per_atom": 1.9, "centre_eV": -7.65, "lower_mark_eV": -9.8, "upper_mark_eV": -0.8}, "Bi 6p": {"electrons_per_atom": 0.9, "centre_eV": -4.69, "lower_mark_eV": -5.4, "upper_mark_eV": -2.8}, "F 2p": {"electrons_per_atom": 5.6, "centre_eV": -3.32, "lower_mark_eV": -5.1, "upper_mark_eV": -1.3}}, "shares_within_0.3_eV_of_the_valence_band_top_percent": {"Ag 4d": 56, "F 2p": 37, "Bi 6s": 4, "the rest": 2}, "shares_within_0.3_eV_of_the_conduction_band_bottom_percent": {"Ag 4d": 56, "F 2p": 40, "the rest": 4}, "shares_of_the_highest_filled_state_percent": {"Ag 4d": 62, "F 2p": 36, "the rest": 2}, "shares_of_the_lowest_empty_state_percent": {"Ag 4d": 56, "F 2p": 41, "Bi 6p": 1, "the rest": 2}, "other_spins_edge_below_the_valence_band_top_eV": 0.12, "other_spins_edge_above_the_conduction_band_bottom_eV": 0.89, "top_and_bottom_have_opposite_spins": true}, "ground_state": {"method": "r²SCAN", "program": "our DFT code", "energy_above_hull_meV_per_atom": 78, "magnetic_order": "ferromagnetic", "kind_of_order_is_decided_in_this_method": false}, "notes_on_the_results": {"notes": ["The remaining notes are on the crystal's structure and ground state.", "The crystal's relaxation moved far from the starting structure.", "The magnetic order is undecided, since the lowest states are too close to rank with confidence.", "The gap depends on the order: in r²SCAN and on the same k-points, another state, with opposed spins and no net moment, has a gap that is 0.06 eV wider.", "Without a U, the gap in r²SCAN of a compound with moments on an open d shell can be several times too narrow."]}, "run_times": {"this_property": ["Our DFT code, r²SCAN single point with density of states (19 atoms, 144 k-points, 600-point k-mesh for the density of states, spin-polarised): 82 s on 16 vCPUs (AMD EPYC)."]}}